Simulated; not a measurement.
{"formula": "BaAu3Ga2", "space_group": "Cmcm", "property": "plasma frequency and Fermi velocity", "method": {"name": "r²SCAN", "program": "The DFT code and BoltzTraP2 26.3.1", "known_error": "In our tests on 28 metals, its plasma frequencies missed the measured ones by 13% in the median and were mostly too high, most of all in the magnets Fe and FeSn, at 1.7 and 2.6 times the measured."}, "notes": ["BoltzTraP2 interpolated the bands from 2385 irreducible k-points. The sums over the Fermi surface are at 300 K, without spin–orbit coupling. The plasma frequency is Drude's, unscreened. All electrons are taken to have one mean free path λ, which isn't calculated. Correlations that make electrons heavier are left out."], "structure": {"cell": {"a": 10.988, "b": 8.527, "c": 5.643}, "sites": [["Ba", "4c", 0, 0.1757, 0.25], ["Au", "4c", 0, 0.5814, 0.25], ["Au", "8g", 0.1919, 0.7961, 0.25], ["Ga", "8e", 0.3041, 0, 0]], "relaxed_in": "r²SCAN", "starting_structure": "a calculated one from the Alexandria database"}, "values": {"plasma_frequency_eV": 3.61, "rms_fermi_velocity_1e5_m_per_s": 4.82, "resistivity_times_mean_free_path_1e-16_ohm_m2": 20.8, "lowest_plasma_frequency_eV": 2.84, "highest_plasma_frequency_eV": 4.14, "resistivity_times_mean_free_path_along_best_axis_1e-16_ohm_m2": 16.1, "resistivity_times_mean_free_path_along_worst_axis_1e-16_ohm_m2": 31.2}, "ground_state": {"method": "r²SCAN", "program": "dft", "energy_above_hull_meV_per_atom": 0, "magnetic_order": "none"}, "notes_on_the_results": {"notes": ["The plasma frequency is 4.14 eV along c, 3.72 along b and 2.84 along a, with a root mean square of 3.61. On their own k-mesh, these sums have 0.47 states per eV and atom at the Fermi level.", "The resistivity times λ is 16.1 × 10⁻¹⁶ Ω m² along c, 19.9 along b and 31.2 along a, with a harmonic mean of 20.8."]}, "run_times": {"this_property": ["r²SCAN single point with band energies, 11 runs (12 atoms, 180 k-points): from 13 s (bands at 58 k-points) to 54 s (bands at 943 k-points) on 16 vCPUs (AMD EPYC), summing to 5.3 min.", "BoltzTraP2, band interpolation and Boltzmann transport, 5 runs (12 atoms): from 3 s (5 bands, 58 irreducible k-points) to 34 s (6 bands, 2,385 irreducible k-points) on 4 vCPUs (AMD EPYC), summing to 55 s.", "Together these used 89 vCPU-minutes."]}}